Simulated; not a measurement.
{"fragment": "SiCl(CH3)3", "formula": "SiC3H9Cl", "face": "Mo(110)", "about": "Part of a network of reactions for the thermal atomic layer deposition of Mo on itself. The slab was cut from the crystal at rev-vdW-DF2's lattice (a = 3.149 Å), and is 6.7 Å thick, with its lowest 50% of atoms held. In rev-vdW-DF2's tests of this slab with Cl, CO and an adatom, a finer k-mesh than the energies' moved an energy of adsorption by up to 0.03 eV (1.5%), a wider cell (where the site was the same) by 0.02 eV (0.8%), and more held layers by 0.02 eV (0.9%), where the percentages are of those energies' mean size. ", "method": "Plane-wave PAW DFT. rev-vdW-DF2 made the structures and vibrations, from starts that learned potentials proposed, and r²SCAN+rVV10, optB88-vdW and RPBE are single points on those structures. optB88-vdW is close kin to rev-vdW-DF2, so their agreement shows little, and RPBE has no dispersion, so it binds large fragments too weakly. A star marks what is adsorbed. Each fragment is alone in its cell on a clean face, where a film that grows is crowded and rough. Energies are electronic, with no zero-point energy unless they say so. The slab is Mo64, with its lowest 32 atoms held, in a cell of 1.12 nm² by 27.5 Å, with a dipole correction. Its k-mesh is 2×2 shifted for structures and 3×3 for energies, which are extrapolated from a Gaussian smearing of 0.2 eV. Each energy had a search for lower electronic states. rev-vdW-DF2's also tested for a magnet, and the other methods have spin only where it found one. Free molecules and solids were relaxed in rev-vdW-DF2 too, in cells and meshes of their own, and each method has one cutoff for them and the slab. Atoms count as bonded within 1.22 times the sum of their covalent radii plus 0.1 Å, and hollows of different stacking aren't told apart. Wavenumbers are with the slab held still, so by the reduced mass the stretch of a bond to one of its atoms is too low, by up to about half where that atom is much the lighter.", "search": "The learned potential PET-MAD relaxed 112 starts, which were made by bringing the free molecule down onto the face, so a form that lies behind a barrier isn't among them. It then tried 96 changes to the lowest. Another learned potential relaxed 144 more starts. DFT relaxed 5 of the proposed structures.", "known_errors": ["Against 9 binding energies of H, O and small molecules on Ru, Rh and Ir, derived from measurements, the mean absolute error was 0.33 eV (29% of the mean size) in rev-vdW-DF2, 0.49 (43%) in r²SCAN+rVV10, 0.33 (29%) in optB88-vdW and 0.29 (25%) in RPBE. In rev-vdW-DF2, all of them were too strong. RPBE's error is mostly that of NH₃ and two alkanes, which it binds too weakly or not at all. In rev-vdW-DF2, 7 differences between them of over 0.2 eV (0.61 on average) were 25% off, and 100% had the right sign. So rev-vdW-DF2 missed our pass mark (0.2 eV and 25%, with differences under 50% off and 85% right in sign). Trends between faces are barely tested. No measured case had a halogen, a precursor or a large ligand, or was on Mo or a compound.", "A random 75 early fragments were searched again, about three times as hard and from another seed. In rev-vdW-DF2 that found a state over 0.1 eV lower (3% of a mean formation energy) in 6 of them, by at most 0.8 eV. The larger ones among them had had about 50 to 65 starts on PET-MAD, where later ones have 112."], "adsorption_energy_eV": {"reaction": "SiCl(CH3)3(g) → SiCl(CH3)3*", "rev-vdW-DF2": -0.68, "r²SCAN+rVV10": -0.79, "optB88-vdW": -0.77, "RPBE": 0.2, "range": "0.99 eV, 162% of their mean size (0.11 eV without RPBE)", "signs": "differ, but only by RPBE's"}, "formation_energy_eV": {"reaction": "3 CH4(g) + SiH4(g) + HCl(g) → SiCl(CH3)3* + 4 H2(g)", "rev-vdW-DF2": -1.03, "r²SCAN+rVV10": -1.13, "optB88-vdW": -1.15, "RPBE": 0.28, "range": "1.43 eV, 159% of their mean size (0.12 eV without RPBE)", "signs": "differ, but only by RPBE's"}, "desorption": {"about": "Whole, by detailed balance with an ideal gas, assuming that every collision sticks with no barrier, on 15 sites a nm². It may react sooner. The adsorbate's atoms vibrate harmonically on a rigid slab, with imaginary modes and those under 50 cm⁻¹ raised to that, which understates the entropy of what is loosely bound.", "°C": [200, 300, 400], "rev-vdW-DF2_zero_point_change_on_adsorbing_eV": -0.0, "free_energy_of_adsorption_at_10_Pa_eV": {"rev-vdW-DF2": [0.5, 0.73, 0.96], "r²SCAN+rVV10": [0.39, 0.62, 0.86], "optB88-vdW": [0.41, 0.65, 0.88]}, "log10_rate_constant_per_s": {"rev-vdW-DF2": [9.2, 10.3, 11.0], "r²SCAN+rVV10": [8.0, 9.3, 10.2], "optB88-vdW": [8.3, 9.5, 10.4], "range": [1.2, 1.0, 0.8]}, "unbound_at_this_structure_or_too_weakly_bound_for_a_rate_in": ["RPBE"]}, "in_rev-vdW-DF2": {"bonded": "Cl to 1 Mo", "bonds_to_the_slab_Å": {"Cl14–Mo(s)": [2.64]}, "own_bonds_Å": {"C1–Si5": 1.87, "Si5–C6": 1.86, "Si5–C10": 1.86, "Si5–Cl14": 2.16}, "bader_charge_e": -0.06, "bader_charges_e": {"C1": -0.72, "Si5": 2.77, "C6": -0.76, "C10": -0.76, "Cl14": -0.77}, "work_function_eV": {"clean": 4.84, "with_it": 3.72}, "d_band_centre_of_the_bonded_atoms_when_clean_eV": -0.21, "largest_move_of_a_slab_atom_Å": 0.09, "wavenumbers_cm-1": "27 33 41 51 65 100 142 163 166 174 185 211 220 232 392 610 665 678 682 742 751 821 839 846 1230 1242 1248 1378 1382 1386 1393 1406 1412 2875 2901 2944 2966 2976 3016 3017 3018 3031", "poses_and_their_eV_above_it_on_the_structures_mesh": [["Cl to 2 Mo", 0.0], ["Cl to 1 Mo", 0.0]], "structure_Å": "C1 0.00 0.00 5.72; H2 0.88 -0.66 5.77; H3 -0.90 -0.60 5.92; H4 0.10 0.75 6.52; Si5 -0.11 0.85 4.06; C6 1.45 1.75 3.62; H7 2.31 1.07 3.50; H8 1.33 2.34 2.69; H9 1.70 2.47 4.42; C10 -1.65 1.88 3.88; H11 -1.61 2.73 4.59; H12 -2.56 1.30 4.08; H13 -1.73 2.31 2.87; Cl14 -0.33 -0.83 2.72; Mo(s) -0.34 -0.51 0.09"}, "run_times": ["a search for a fragment's poses with the learned potential PET-MAD (78 atoms): 792 s on 16 vCPUs (Intel Xeon).", "relaxations with a learned potential, and not DFT (78 atoms): 6 s on one shared H100.", "rev-vdW-DF2 relaxation of a slab, 6 runs (64 to 78 atoms): 29 to 715 s each on 16 vCPUs (AMD EPYC, Intel Xeon).", "rev-vdW-DF2 single point on a slab, with a search for lower electronic states, 4 runs (64 to 78 atoms): 26 to 1,114 s each on 16 vCPUs (AMD EPYC, Intel Xeon).", "r²SCAN+rVV10 single point on a slab, with a search for lower electronic states, 2 runs (64 to 78 atoms): 130 to 239 s each on 16 vCPUs (AMD EPYC).", "optB88-vdW single point on a slab, with a search for lower electronic states, 2 runs (64 to 78 atoms): 62 to 67 s each on 16 vCPUs (AMD EPYC).", "RPBE single point on a slab, with a search for lower electronic states, 2 runs (64 to 78 atoms): 35 to 64 s each on 16 vCPUs (AMD EPYC).", "rev-vdW-DF2 force constants of an adsorbate by finite differences in the DFT code, 3 runs (78 atoms): 386 to 705 s each on 16 vCPUs (AMD EPYC)."]}